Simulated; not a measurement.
{"step": "CHCHCCCHCHCC* → CCHCCCHCHCC* + H*", "face": "Rh(100)", "about": "Part of a network of reactions for the thermal atomic layer deposition of Rh on itself. The slab was cut from the crystal at rev-vdW-DF2's lattice (a = 3.811 Å), and is 7.6 Å thick, with its lowest 60% of atoms held. In rev-vdW-DF2 its surface energy is 14% above that of the lowest face that was tried, (111). In rev-vdW-DF2's tests of this slab with Cl, CO and an adatom, a finer k-mesh than the energies' moved an energy of adsorption by up to 0.01 eV (0.6%), a wider cell (where the site was the same) by 0.007 eV (0.4%), and more held layers by 0.02 eV (1.1%), where the percentages are of those energies' mean size.", "method": "Plane-wave PAW DFT in our DFT code. rev-vdW-DF2 made the structures and vibrations, from starts that learned potentials proposed, and r²SCAN+rVV10, optB88-vdW and RPBE are single points on those structures. optB88-vdW is close kin to rev-vdW-DF2, so their agreement shows little, and RPBE has no dispersion, so it binds large fragments too weakly. A star marks what is adsorbed. Each fragment is alone in its cell on a clean face, where a film that grows is crowded and rough. Energies are electronic, with no zero-point energy unless they say so. The slab is Rh80, with its lowest 48 atoms held, in a cell of 1.16 nm² by 25 Å, with a dipole correction. Its k-mesh is 2×2 shifted for structures and 3×3 for energies, which are extrapolated from a Gaussian smearing of 0.2 eV. Each energy had a search for lower electronic states. rev-vdW-DF2's also tested for a magnet, and the other methods have spin only where it found one. Wavenumbers are with the slab held still, so by the reduced mass the stretch of a bond to one of its atoms is too low, by up to about half where that atom is much the lighter. Reactants and products are each at their lowest found, and apart, from runs that aren't among those timed here. Atoms count as bonded within 1.22 times the sum of their covalent radii plus 0.1 Å, and hollows of different stacking aren't told apart.", "search": "The learned potential PET-MAD began 18 scans and 40 guesses with the bonds half made, and refined the lowest, which it also tried at 24 other places. Another learned potential climbed from 32 copies of the lowest tops. DFT tried 2 of the lowest paths, and a lower one may exist. Moves between sites and conformers are taken to be faster than the step. One calculator jumped between all these structures, which is the likely cause of any warning on its trajectory's energy.", "known_errors": ["Against 15 barriers of small molecules on Ru, Rh, Ir and NiAl, derived from measurements (three are those of functionals that match molecular beams, one of them RPBE), the mean absolute error was 0.41 eV (46% of the mean size) in rev-vdW-DF2, 0.50 (55%) in r²SCAN+rVV10, 0.35 (39%) in optB88-vdW and 0.16 (18%) in RPBE. On average rev-vdW-DF2 put the 7 from the gas 0.56 eV (77%) too low, the 5 splittings on the surface 0.29 eV (31%) too low and the 3 recombinations 0.28 eV (22%) too high. In rev-vdW-DF2, 29 differences between them of over 0.2 eV (0.87 on average) were 58% off, and 86% had the right sign. So rev-vdW-DF2 missed our pass mark (0.2 eV and 25%, with differences under 50% off and 85% right in sign). RPBE met it. Trends between faces are barely tested. No measured case had a halogen, a precursor or a large ligand, or was on Mo or a silicide.", "A random 162 steps were searched again on PET-MAD alone, about three times as hard and from another seed. In rev-vdW-DF2 its top was over 0.1 eV lower (about 14% of a typical barrier) in 24, and that much higher in 11. Only 10 of the lower ones were converged saddles that lead to the products, and those were at most 0.5 eV lower.", "As a test of the program alone, VASP made r²SCAN+rVV10 single points on the same structures for 1099 steps of smaller fragments without spin. Its barriers differed from our DFT code's by a mean 0.004 eV (0.6% of their mean size), and by at most 0.03."], "outcome": "The top is a saddle that was converged on DFT's forces, with a negative curvature along its mode. DFT relaxations from its two sides gave the structures before and after it. Those could stop at 0.05 eV/Å, so either may be a shelf and no true minimum.", "top_above_the_reactants_eV": {"rev-vdW-DF2": 0.7, "r²SCAN+rVV10": 0.66, "optB88-vdW": 0.78, "RPBE": 0.74, "range": "0.12 eV, 17% of their mean size (0.12 eV without RPBE)"}, "reaction_energy_eV": {"rev-vdW-DF2": 0.1, "r²SCAN+rVV10": 0.02, "optB88-vdW": 0.21, "RPBE": 0.15, "range": "0.19 eV, 158% of their mean size (0.19 eV without RPBE)", "signs": "too near zero to tell"}, "rates": {"about": "By transition-state theory, at kT/h over the highest in free energy of the top and the two sides, with no tunnelling, diffusion or count of equivalent paths. Where two fragments meet, a constant is per site, and is to be multiplied by both coverages. The adsorbate's atoms vibrate harmonically on a rigid slab, with imaginary modes and those under 50 cm⁻¹ raised to that, which understates the entropy of what is loosely bound.", "°C": [200, 300, 400], "forward": {"rev-vdW-DF2_zero_point_change_to_the_top_eV": -0.13, "rev-vdW-DF2_prefactor_over_the_top_at_300_°C_per_s": "1.0e+13", "log10_rate_constant_per_s": {"rev-vdW-DF2": [6.9, 8.1, 8.9], "r²SCAN+rVV10": [7.3, 8.4, 9.1], "optB88-vdW": [6.1, 7.3, 8.2], "RPBE": [6.5, 7.7, 8.5], "range": [1.2, 1.1, 0.9], "range_without_RPBE": [1.2, 1.1, 0.9]}}, "backward": {"rev-vdW-DF2_zero_point_change_to_the_top_eV": 0.0, "rev-vdW-DF2_prefactor_over_the_top_at_300_°C_per_s": "5.2e+12", "log10_rate_constant_per_s": {"rev-vdW-DF2": [6.3, 7.4, 8.2], "r²SCAN+rVV10": [5.8, 7.1, 7.9], "optB88-vdW": [6.5, 7.6, 8.4], "RPBE": [6.4, 7.5, 8.3], "range": [0.7, 0.5, 0.5], "range_without_RPBE": [0.7, 0.5, 0.5]}}}, "in_rev-vdW-DF2": {"apart": {"CHCHCCCHCHCC*": "C to 4 Rh; C to 2 Rh (×4); C to 1 Rh", "CCHCCCHCHCC*": "C to 4 Rh (×2); C to 2 Rh (×3); C to 1 Rh", "H*": "H to 2 Rh"}, "along_the_path": {"before": {"eV_against_the_top_on_the_structures_mesh": -0.66, "parting_C11–H12_Å": 1.1, "bonded": "C to 4 Rh; C to 2 Rh (×4); C to 1 Rh"}, "top": {"eV_against_the_top_on_the_structures_mesh": 0.0, "parting_C11–H12_Å": 1.59, "bonded": "C to 4 Rh; C to 2 Rh (×3); C to 1 Rh; C to 3 Rh; H to 1 Rh"}, "after": {"eV_against_the_top_on_the_structures_mesh": -0.59, "parting_C11–H12_Å": 2.92, "bonded": "C to 4 Rh (×2); C to 2 Rh (×3); C to 1 Rh; H to 2 Rh"}}, "at_the_top": {"bonds_to_the_slab_Å": {"C1–Rh(s)": [1.98, 2.03, 2.26, 2.38], "C2–Rh(s)": [2.06, 2.11], "C7–Rh(s)": [2.08, 2.11], "C8–Rh(s)": [2.0, 2.16], "C9–Rh(s)": [2.17], "C11–Rh(s)": [1.99, 2.02, 2.27], "H12–Rh(s)": [1.63]}, "own_bonds_Å": {"C1–C2": 1.38, "C2–C3": 1.43, "C3–C5": 1.37, "C5–C7": 1.45, "C7–C8": 1.42, "C8–C9": 1.43, "C9–C11": 1.45}, "bader_charge_e": -1.03, "bader_charges_e": {"C1": -0.3, "C2": -0.24, "C3": 0.03, "C5": 0.01, "C7": -0.17, "C8": -0.19, "C9": -0.04, "C11": -0.31}, "work_function_eV": {"clean": 5.37, "with_it": 4.66}, "d_band_centre_of_the_bonded_atoms_when_clean_eV": -1.69, "largest_move_of_a_slab_atom_Å": 0.25, "wavenumbers_cm-1": "762i 127 174 235 252 313 340 360 364 380 385 410 435 440 505 532 552 644 718 747 792 876 885 947 1076 1104 1124 1227 1303 1390 1464 1473 1827 3017 3061 3083", "structure_Å": "C1 0.00 0.00 1.06; C2 -1.24 -0.11 1.65; C3 -2.02 -0.26 2.84; H4 -1.86 0.39 3.70; C5 -2.95 -1.26 2.81; H6 -3.59 -1.48 3.67; C7 -3.03 -2.05 1.60; C8 -3.13 -3.47 1.46; C9 -2.53 -4.64 2.01; H10 -1.89 -4.66 2.90; C11 -2.77 -5.80 1.18; H12 -1.80 -6.91 1.77; Rh(s) -1.64 -1.48 0.17; Rh(s) -1.62 1.24 0.07; Rh(s) 1.09 -1.40 0.08; Rh(s) 1.13 1.31 0.08; Rh(s) -4.33 -1.39 0.07; Rh(s) -4.39 -4.04 0.01; Rh(s) -1.60 -4.17 0.11; Rh(s) -4.23 -6.71 0.13; Rh(s) -1.50 -6.95 0.17"}}, "run_times": ["a search for a fragment's poses with the learned potential PET-MAD (92 atoms): 876 s on 16 vCPUs (AMD EPYC).", "a search for a step's saddles with the learned potential PET-MAD (92 atoms): 1,052 s on 16 vCPUs (AMD EPYC).", "rev-vdW-DF2 search for a saddle and its ends in our DFT code, with the learned potential PET-MAD choosing the steps (92 atoms): 823 s on 16 vCPUs (AMD EPYC).", "rev-vdW-DF2 relaxation of a slab in our DFT code (80 atoms): 67 s on 16 vCPUs (Intel Xeon).", "rev-vdW-DF2 single point on a slab in our DFT code, with a search for lower electronic states, 3 runs (80 to 92 atoms): 36 to 509 s each on 16 vCPUs (AMD EPYC).", "r²SCAN+rVV10 single point on a slab in our DFT code, with a search for lower electronic states, 2 runs (80 to 92 atoms): 157 to 330 s each on 16 vCPUs (AMD EPYC, Intel Xeon).", "optB88-vdW single point on a slab in our DFT code, with a search for lower electronic states, 2 runs (80 to 92 atoms): 75 to 129 s each on 16 vCPUs (AMD EPYC, Intel Xeon).", "RPBE single point on a slab in our DFT code, with a search for lower electronic states, 2 runs (80 to 92 atoms): 153 to 162 s each on 16 vCPUs (AMD EPYC, Intel Xeon).", "searches for saddles and their ends with a learned potential, and not DFT (92 atoms): 8 s on one shared H100.", "rev-vdW-DF2 force constants of an adsorbate by finite differences in our DFT code, 2 runs (92 atoms): 770 to 984 s each on 16 vCPUs (AMD EPYC, Intel Xeon)."]}